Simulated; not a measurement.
{"formula": "Co(SO4)2", "space_group": "P1", "property": "effective masses", "method": {"name": "r²SCAN+U without spin–orbit coupling or phonons, as the bare bands' conductivity masses, averaged over each edge's carriers at 300 K", "program": "The DFT code and BoltzTraP2 26.3.1"}, "notes": ["A carrier's mass is the harmonic mean over directions.", "The distance to the next band is the least at one k-point, among the states within 0.1 eV of the edge.", "A density-of-states mass is that of one band with both spins which would hold as many carriers.", "The moments are held in their order, which a real crystal may have lost at 300 K. Another order, even of nearly the same energy, can halve or double a heavy mass.", "Values are capped at 50 mₑ. A heavier mass is only rough, and the interpolation's noise can make it far too light.", "These masses can depend strongly on the U, and with the same U two codes differed by a quarter in one of our tests. Real carriers in such a crystal may hop as small polarons, which are left out.", "Coordinates of k are in the reciprocal axes of the conventional cell.", "The remaining notes are on the crystal's structure and ground state.", "In our tests on oxides, the gap in r²SCAN with a U missed measured ones by 0.5 eV on average, and was about as often too wide as too narrow.", "r²SCAN+U can choose the wrong magnetic order, or give one to a crystal that really has none.", "With a U, an order of the d orbitals can distort a crystal far more than it really does."], "caution": "Some of these results are doubtful; see the notes after them.", "structure": {"cell": {"a": 8.086, "b": 8.327, "c": 8.793, "alpha": 93.5, "beta": 115.04, "gamma": 118.45}, "sites": [["Co", "1a", 0, 0, 0], ["Co", "1a", 0.0279, 0.5132, 0.5291], ["Co", "1a", 0.4261, 0.7069, 0.1353], ["S", "1a", 0.1956, 0.2997, 0.8107], ["S", "1a", 0.2231, 0.3987, 0.3166], ["S", "1a", 0.5078, 0.8801, 0.8409], ["S", "1a", 0.5097, 0.1258, 0.309], ["S", "1a", 0.9335, 0.8099, 0.3279], ["S", "1a", 0.9432, 0.6147, 0.8356], ["O", "1a", 0.0278, 0.6986, 0.3895], ["O", "1a", 0.0297, 0.9873, 0.471], ["O", "1a", 0.0351, 0.3179, 0.6613], ["O", "1a", 0.0668, 0.3862, 0.371], ["O", "1a", 0.0817, 0.2361, 0.145], ["O", "1a", 0.0843, 0.1084, 0.8245], ["O", "1a", 0.1657, 0.7066, 0.9912], ["O", "1a", 0.3091, 0.5835, 0.2763], ["O", "1a", 0.3108, 0.4478, 0.9809], ["O", "1a", 0.3215, 0.0837, 0.1422], ["O", "1a", 0.3511, 0.3248, 0.751], ["O", "1a", 0.3521, 0.689, 0.6982], ["O", "1a", 0.3955, 0.3888, 0.4488], ["O", "1a", 0.4247, 0.9992, 0.8299], ["O", "1a", 0.4628, 0.0982, 0.4552], ["O", "1a", 0.563, 0.8388, 0.0173], ["O", "1a", 0.5681, 0.9817, 0.299], ["O", "1a", 0.6959, 0.3197, 0.3541], ["O", "1a", 0.704, 0.7073, 0.2923], ["O", "1a", 0.7169, 0.9709, 0.8431], ["O", "1a", 0.7887, 0.4255, 0.8209], ["O", "1a", 0.8767, 0.7531, 0.8482], ["O", "1a", 0.9491, 0.8512, 0.1752], ["O", "1a", 0.9617, 0.6184, 0.6715]], "relaxed_in": "r²SCAN+U (U = 2.3 eV on Co)", "starting_structure": "a calculated one from the Alexandria database"}, "values": {"electron_mass_mₑ": "over 50", "electron_masses_by_direction_mₑ": {"at 23° from [111]": 34, "at 15° from [101]": "over 50", "at 23° from [10−1]": "over 50"}, "electron_density_of_states_mass_mₑ": 11, "effective_density_of_conduction_states_at_300_K_per_cm3": 9.7e+20, "conduction_bottom_at": "zone-boundary point k = (0, 0.5, 0)", "distance_to_the_next_conduction_band_of_its_spin_eV": 0.07, "distance_to_the_conduction_bottom_of_the_other_spin_eV": 0.82, "hole_mass_mₑ": 21, "hole_masses_by_direction_mₑ": {"at 20° from the normal to the ab plane": 10, "at 8° from b": 32, "at 17° from [11−1]": "over 50"}, "hole_density_of_states_mass_mₑ": 9.3, "effective_density_of_valence_states_at_300_K_per_cm3": 7.1e+20, "valence_top_at": "zone-boundary point k = (0.5, −0.5, 0)", "distance_to_the_next_valence_band_of_its_spin_eV": 0.07, "distance_to_the_valence_top_of_the_other_spin_eV": 0.05}, "ground_state": {"method": "r²SCAN+U", "program": "dft", "energy_above_hull_meV_per_atom": 139, "magnetic_order": "ferrimagnetic", "kind_of_order_is_decided_in_this_method": false}, "notes_on_the_results": {"notes": ["Electrons, whose edge lies at the zone-boundary point k = (0, 0.5, 0): 33.5 mₑ at 23° from [111], 67 at 15° from [101] and 130 at 23° from [10−1], with a harmonic mean of 57. Their density-of-states mass, that of one band with both spins which would hold as many carriers as all their valleys do, is 11.4 mₑ. At the edge's own wavevector, the next band of its spin lies 0.14 eV higher. Among the states within 0.1 eV of the edge, that vertical distance falls to about 0.07 eV. The other spin's edge lies about 0.82 eV higher.", "Holes, whose edge lies at the zone-boundary point k = (0.5, −0.5, 0): 10.4 mₑ at 20° from the normal to the ab plane, 32.2 at 8° from b and 83 at 17° from [11−1], with a harmonic mean of 21.5. Their density-of-states mass, that of one band with both spins which would hold as many carriers as all their valleys do, is 9.26 mₑ. At the edge's own wavevector, the next band of its spin lies 0.16 eV lower. Among the states within 0.1 eV of the edge, that vertical distance falls to about 0.07 eV. The other spin's edge lies about 0.05 eV lower.", "HSE06 puts the conduction bottom at zone-boundary point k = (0.5, 0, 0), so the electrons' masses may differ from these.", "HSE06 puts the valence top at zone-boundary point k = (0.5, 0, 0), so the holes' masses may differ from these.", "The gap of these bands, 0.37 eV, is well under HSE06's, 1.41, but HSE06 can overstate the gaps of such compounds, so either may be the nearer.", "The real crystal may be a metal, without these band edges.", "The remaining notes are on the crystal's structure and ground state.", "The crystal's relaxation began in space group R3 with 33 atoms in the primitive cell, and didn't keep that symmetry."], "on_the_method": {"known_error": "We have no test on magnets or on bands as narrow as its electrons' and holes', whose masses depend strongly on the functional and the U, and whose real carriers often hop as small polarons."}}, "run_times": {"this_property": ["r²SCAN+U single point with band energies, 5 runs (33 atoms, 100 k-points, spin-polarised): from 56 s (bands at 2 k-points) to 4.5 min (bands at 320 k-points) on 16 vCPUs (AMD EPYC), summing to 13 min.", "BoltzTraP2, band interpolation and Boltzmann transport (33 atoms, 15 bands, 217 irreducible k-points): 6 s on 4 vCPUs (AMD EPYC).", "Together these used 3.5 vCPU-hours."]}}